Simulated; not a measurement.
{"formula": "NbV3O10", "space_group": "P-4m2", "property": "spin–orbit splittings at the band edges", "method": {"name": "r²SCAN with spin–orbit coupling", "program": "dft", "known_error": "In our tests on 11 semiconductors with no atom heavier than tellurium, r²SCAN's split-off energies were typically 5% under the measured ones (in Carrier and Wei, arXiv:cond-mat/0403409), while its gaps are usually too narrow, and its spin splittings have had only one test against measurement (Sakano et al., arXiv:1205.3005)."}, "notes": ["The bands, and so the gap, were made self-consistent with spin–orbit coupling, with no atom moved.", "The remaining notes are on the crystal's structure and ground state.", "The gap in r²SCAN+rVV10 is typically 20 to 30% too narrow, by our tests."], "values": {"r²SCAN_gap_without_the_coupling_eV": 1.52, "r²SCAN_gap_with_the_coupling_eV": 1.52, "valence_top_at": "Γ", "conduction_bottom_at": "Γ", "valence_spin_splitting_meV": 0, "valence_spin_splitting_coefficient_α_eV_Å": "under 0.05", "conduction_spin_splitting_meV": 0, "conduction_spin_splitting_coefficient_α_eV_Å": "under 0.05"}, "structure": {"cell": {"a": 6.606, "c": 4.111}, "sites": [["Nb", "1a", 0, 0, 0], ["V", "1b", 0.5, 0.5, 0], ["V", "2g", 0, 0.5, 0.1527], ["O", "2g", 0, 0.5, 0.7663], ["O", "4j", 0.2278, 0, 0.7417], ["O", "4k", 0.2836, 0.5, 0.2299]], "relaxed_in": "r²SCAN+rVV10", "starting_structure": "a calculated one from the Materials Project"}, "ground_state": {"method": "r²SCAN+rVV10", "program": "dft", "energy_above_hull_meV_per_atom": 94, "magnetic_order": "none"}, "notes_on_the_results": {"notes": ["Without the coupling, neither edge is a threefold level that lies clear of the other bands, so no split-off energy is given.", "Spins at the valence edge: the band's two branches lie within 1 meV of each other. Near Γ they have no splitting that is linear in k, or one with a coefficient under 0.05 eV Å.", "Spins at the conduction edge: the band's two branches lie within 1 meV of each other. Near Γ they have no splitting that is linear in k, or one with a coefficient under 0.05 eV Å."]}, "run_times": {"this_property": ["r²SCAN single point, 2 runs (14 atoms): 7 s (48 k-points) and 15 s (192 k-points) on 4 vCPUs (AMD EPYC).", "r²SCAN single point with band energies, 2 runs (14 atoms, 48 k-points): 9 s (bands at 3 k-points) and 16 s (bands at 60 k-points) on 4 vCPUs (AMD EPYC).", "r²SCAN+SOC single point with band energies (14 atoms, 48 k-points, with a search for the band edges over many further k-points): 28 s on 16 vCPUs (AMD EPYC).", "Together these used 11 vCPU-minutes."]}}